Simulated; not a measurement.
{"formula": "Mg2Bi", "space_group": "I4/mmm", "property": "band gap", "method": {"name": "HSE06, without phonons or spin–orbit coupling, but for the values that name the coupling", "program": "dft", "known_error": "In our tests HSE06 closed several narrow gaps, of up to 0.3 eV, and an optical one of 0.75 eV. A zero can also be false where the real crystal has a lower symmetry."}, "values": {"band_gap_eV": 0.0, "band_gap_with_spin_orbit_eV": 0.0}, "structure": {"cell": {"a": 4.49, "c": 14.91}, "sites": [["Mg", "4c", 0, 0.5, 0], ["Mg", "4e", 0, 0, 0.1556], ["Bi", "4e", 0, 0, 0.3558]], "relaxed_in": "r²SCAN", "starting_structure": "a guess, made by putting other elements into another crystal's structure, and relaxing or resizing it with learned potentials"}, "ground_state": {"method": "r²SCAN", "program": "dft", "energy_above_hull_meV_per_atom": 53, "band_gap_eV": 0.0, "band_gap_with_spin_orbit_eV": 0.0, "magnetic_order": "none"}, "notes_on_the_results": {"notes": ["When HSE06 is made self-consistent with spin–orbit coupling, there is still no gap."]}, "run_times": {"this_property": ["HSE06 single point with band energies (6 atoms, 147 k-points, bands at 6 k-points): 23 s on 16 vCPUs (AMD EPYC).", "r²SCAN+SOC single point with band energies (6 atoms, 243 k-points, with a search for the band edges over many further k-points): 9 s on 16 vCPUs (AMD EPYC).", "HSE06+SOC single point with band energies (6 atoms, 147 k-points, bands at 4 k-points): 2.5 min on 16 vCPUs (AMD EPYC).", "Together these used 49 vCPU-minutes."]}}